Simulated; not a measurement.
{"formula": "Rb2S", "space_group": "Fm-3m", "property": "spin–orbit splittings at the band edges", "method": {"name": "r²SCAN with spin–orbit coupling", "program": "dft", "known_error": "In our tests on 11 semiconductors with no atom heavier than tellurium, r²SCAN's split-off energies were typically 5% under the measured ones (in Carrier and Wei, arXiv:cond-mat/0403409), while its gaps are usually too narrow, and its spin splittings have had only one test against measurement (Sakano et al., arXiv:1205.3005)."}, "notes": ["The bands, and so the gap, were made self-consistent with spin–orbit coupling, with no atom moved.", "The crystal has an inversion, which with time reversal keeps every level twofold, so no band's spins are split.", "The remaining notes are on the crystal's structure and ground state.", "The gap in r²SCAN+rVV10 is typically 20 to 30% too narrow, by our tests."], "values": {"r²SCAN_gap_without_the_coupling_eV": 2.41, "r²SCAN_gap_with_the_coupling_eV": 2.41, "valence_top_at": "X", "conduction_bottom_at": "Γ", "valence_spin_splitting_meV": 0, "valence_spin_splitting_coefficient_α_eV_Å": 0, "conduction_spin_splitting_meV": 0, "conduction_spin_splitting_coefficient_α_eV_Å": 0}, "structure": {"cell": {"a": 7.707}, "sites": [["Rb", "8c", 0.25, 0.25, 0.25], ["S", "4a", 0, 0, 0]], "relaxed_in": "r²SCAN+rVV10", "starting_structure": "a measured one from the Crystallography Open Database"}, "ground_state": {"method": "r²SCAN+rVV10", "program": "dft", "energy_above_hull_meV_per_atom": 0, "magnetic_order": "none"}, "notes_on_the_results": {"notes": ["Without the coupling, neither edge is a threefold level that lies clear of the other bands, so no split-off energy is given."]}, "run_times": {"this_property": ["r²SCAN single point, 2 runs (3 atoms): 3 s (5×5×5 k-mesh) and 3 s (7×7×7 k-mesh) on 4 vCPUs (AMD EPYC).", "r²SCAN single point with band energies, 2 runs (3 atoms, 5×5×5 k-mesh): 4 s (bands at 6 k-points) and 5 s (bands at 33 k-points) on 4 vCPUs (AMD EPYC).", "r²SCAN+SOC single point with band energies (3 atoms, 5×5×5 k-mesh, with a search for the band edges over many further k-points): 6 s on 4 vCPUs (AMD EPYC).", "Together these used 84 vCPU-seconds."]}}